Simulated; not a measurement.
{"title": "A matched pair for the selective deposition of Ru: Ru(EtCp)₂, with FC₆H₄NH₂ as the inhibitor, on Ru(0001) and on Si₃N₄", "precursor": "Ru(EtCp)₂ [bis(ethylcyclopentadienyl)ruthenium]", "inhibitor": "FC₆H₄NH₂ [4-fluoroaniline]", "series": ["Selective deposition: Ru(EtCp)₂ [bis(ethylcyclopentadienyl)ruthenium], after each inhibitor, on two surfaces. The first is bare Ru(0001), and the second is amorphous Si₃N₄ with 4.3 NH₂ and 4.3 NH per nm²"], "method": "Plane-wave PAW DFT, on periodic slabs. Learned potentials quenched any glass and proposed the poses and paths, and r²SCAN+rVV10 refined the lowest, so it gives the structures, bond lengths and charges. The other functionals' energies are single points on those structures, with hybrids only where the slab has a gap. A lower pose or path may exist, and only a few sorts of first reaction were searched. On a layer those were up to three sorts at what is left of the surface, and one attack on the inhibitor.", "known_errors": "Such calculations failed our test of whether they predict a measured selectivity. A kinetic rule, which we fixed beforehand, turned their energies into a call of growth on one surface, on the other, or with no selectivity. It was right for 22 of 50 published cases (44%), where always saying “no selectivity” is right for 25. Of the 25 selective cases it got 6 and had 3 backwards, and it called 9 of the other 25 selective. Where all the functionals agreed it was right for 19 of 38. On 24 further cases it got 11, as does that same guess. This tests the slabs, the energies and that rule together, and says nothing of any one energy's accuracy. The simpler comparisons of rates that are given here weren't tested themselves, and neither they nor the methods' agreement should be read as a forecast of whether or where a film grows. Each surface is one small, ideal patch, which is taken to stay as it is. A rate is that of the most reactive site that was found, however scarce, so a face with few such sites can seem as reactive as one with many. Steps, grain boundaries, dirt, later reactions, the precursor's decomposition in the gas and the growth of nuclei are left out, so a ratio of first steps' rates isn't a film's selectivity. This method's transition states missed our check against measurements: r²SCAN+rVV10 put 18 of 19, mostly of small molecules on silicon and metals, lower against the gas than experiments do, and was off by 0.38 eV on average (76% of their mean size, or 3.7 decades in a rate at 250 °C), and rev-vdW-DF2 by 0.30 eV (59%). A second check judged r²SCAN+rVV10's mean errors by pass marks that we fixed beforehand. Its measurements are mostly of small molecules, and its desorptions mostly of weakly bound ones, near 200 K. The 55 free-energy barriers to desorption from metals were 22% off, mostly too high, which passes, but is no better than guessing one value for all (rev-vdW-DF2 was 30% off, mostly too low, and misses). Without Au and Ag r²SCAN+rVV10's error is 32%, which would miss. The 31 on bare oxides and graphite were 18% off, which passes (rev-vdW-DF2 was 29% off, and misses). The 20 prefactors of desorption were 1.5 decades off, mostly too high, which only just passes, but is no better than guessing one value for all. The 16 free-energy barriers to a first reaction on metals were 26% off, mostly too low, which misses (rev-vdW-DF2 was 26% off, mostly too low, and misses). The 14 free-energy barriers to a layer's decomposition on metals were 51% off, mostly too high, which misses, and is no better than guessing one value for all (rev-vdW-DF2 was 50% off, and misses). The worst was four times too high, in a perfect layer that left its fragments no free site, and 3 more layers gave no value. The 10 chances that a precursor reacts at a collision were 4.2 decades off, too high in 8, which misses, and is no better than guessing one value for all (rev-vdW-DF2 was 4.0 decades off, too high in 8, and misses). About half of those references are our estimates from the dose that saturates a face, whereas the calculation is for its best site. The 12 chances that H₂ or CH₄ reacts at a collision with a metal were 1.6 decades off, too high in 12, which passes (rev-vdW-DF2 was 1.0 decades off, too high in 10, and passes). The 43 full layers' densities were 27% off, which misses. On metals the outcome was right for 42 of 43 molecules that react on heating, and 18 of 27 that leave whole, which misses. Another 5 of its slowest cases hadn't ended. No rate was checked for a precursor of Mo, Ru or Hf, on a native oxide, or for any precursor on a layer. The Si₃N₄ slab isn't in its lowest form. The values here count from the slab as it was prepared, unless they say otherwise.", "definitions": "Energies are electronic ones, in eV, with no zero-point term. A binding energy, a top and a reaction energy count from the surface and the molecule apart, and are negative where they lie lower. A reaction's top is its highest saddle, or what stands in for one, and its products may lie higher still. Its barrier is that top above the whole molecule's bound state, as it's given. No barrier was searched between that state and the gas or a path's start, so the desorption barrier is taken as the binding's size. A reaction's values are those of the site where its path was followed, and its product may lie lower at another. A table of the fastest reaction's rates takes each method's own fastest at each temperature. But on a layer each reaction's way in from the gas was followed too, and gives the top where it's the harder step. A star marks what is bound to the surface, and ·H a molecule or ligand that has taken up a hydrogen.", "rates": {"about": "Rates are by transition-state theory, from each named method's energies on r²SCAN+rVV10's structures, with a value for each temperature. The spread is the range of the methods' logarithms. rev-vdW-DF2 and optB88-vdW are close kin, so their agreement shows little. Gases are ideal, with their translation, rigid rotation, symmetry number and spin. Calculated vibrations are r²SCAN+rVV10's harmonic ones, of the whole molecule and of the surface's light atoms that it engages. A small imaginary one counts as real, and any under 50 cm⁻¹ is raised to that. Estimated vibrations come from a rule of ours, which turns a gas's rigid motions into soft vibrations and is fitted to calculated ones, so their prefactors are only typical ones. On 919 calculated states, most of them outside that fit, it misses the free energy's thermal part by 12% on average (about 13-fold in a rate at 280 °C), and by far more with bulky ligands, so it's shifted to match a like calculated state where there is one. For a bulky precursor that is bonded or reacting on an insulator's layer, that shift instead comes from fits of ours to how tightly its structure is held, made on about 4,000 calculated states. With each face left out in turn, they miss those states' thermal part by 5% on average (about threefold in a rate at 250 °C). They're less sure in the most crowded states, and at a top that is no saddle. On a conductor's layer the same fits are used, and are less sure, since they were made on insulators. They're corrected there by half of their mean miss on the clean face, for that precursor or else for others. Every site is taken to cover 0.2 nm², to match the calculated one, to ignore its neighbours and to trap each molecule that strikes it while it's empty. Desorption follows from that by detailed balance. “At once” marks a constant over kT/h, about 10¹³ s⁻¹, where this theory fails and no spread is given. A reaction's rate is how fast an unreacted site is converted for good, if that were its only reaction. A product can fall back until its by-product leaves, or until a further step uses it up, which is assumed to take a second. Only the time that a site spends unreacted is counted, so a rate can exceed that step's. An H atom that splits off an arriving molecule on a metal is assumed not to return. The rate includes the wait for a molecule, so it can't exceed the collisions, and methods that all reach that limit may still differ on the barrier. Tunnelling, other conformers and a weakly bound molecule's free gliding are left out, so the spread isn't the whole error. These are single steps on an ideal face, and not rates of growth.", "celsius": [150, 250, 350], "pressures_Pa": {"precursor": 10, "inhibitor": 100}}, "surfaces": {"Ru(0001)": {"is": "bare Ru(0001)", "work_function_eV": {"r²SCAN+rVV10": 5.15}}, "Si₃N₄": {"is": "amorphous Si₃N₄ with 4.3 NH₂ and 4.3 NH per nm²", "note": "This is one patch of 1.2 nm² of one glass, whose sites differ from each other and from other patches'. Its top has tetrahedra that share an edge, which may be unusually reactive.", "slab's_band_edges_from_the_vacuum_eV": {"r²SCAN+rVV10": {"highest_filled": -4.53, "lowest_empty": -0.76}, "HSE06-D3(BJ)": {"highest_filled": -5.15, "lowest_empty": -0.75}}}}, "precursor_on_the_clean_surfaces": {"Ru(0001)": {"cell": "1.01 nm², 64 atoms before the gas, 3×3 k-points and 510 eV", "doubts": ["Some of these results are doubtful; see the notes after them."], "whole_molecule": {"held_by": "3 bonds between its Ru and the face's Ru and 5 bonds between its C and the face's Ru", "shortest_distances_Å": {"its Ru to the face's Ru": 2.56, "its C to the face's Ru": 2.14}, "its_most_stretched_bond": "Ru–C, by 114%", "bader_charge_of_the_bound_molecule_e": -0.38, "binding_energy_eV": {"r²SCAN+rVV10": -3.15, "rev-vdW-DF2": -2.7, "optB88-vdW": -2.62, "spread": "0.53 eV (17%)"}, "vibrations": "calculated", "desorption": {"log10_prefactor_per_second_at_250_C": 18.1, "log10_rate_constant_per_second": {"r²SCAN+rVV10": [-20.3, -13.0, -8.0], "rev-vdW-DF2": [-15.0, -8.6, -4.3], "optB88-vdW": [-14.0, -7.9, -3.7], "spread": [6.3, 5.1, 4.3]}}}, "fastest_reaction_by_r²SCAN+rVV10_at_250_C": {"equation": "Ru(EtCp)₂ → C₁₄H₁₇Ru* + H*, by C–H scission", "doubts": ["Its top is the highest structure on the lowest way through all that DFT's search calculated, and may be no true saddle.", "Some of these results are doubtful; see the notes after them."], "sort": "scission of one of its C–H bonds", "lengths_at_its_top_Å": {"C–H, parting": 1.44}, "bader_charge_of_the_gas's_atoms_at_its_end_e": -0.59, "barrier_eV": {"r²SCAN+rVV10": 0.21, "rev-vdW-DF2": 0.18, "optB88-vdW": 0.22, "spread": "0.04 eV (19%)"}, "reaction_energy_eV": {"r²SCAN+rVV10": -3.94, "rev-vdW-DF2": -3.44, "optB88-vdW": -3.31, "spread": "0.63 eV (16%)"}, "vibrations": "calculated", "log10_prefactor_per_second_at_250_C": 13.0, "notes_on_the_results": {"doubts": ["An approximate top stands in for its transition state, so its rate is rough.", "On its path the molecule comes near its periodic image, so the values include that contact."]}}, "log10_rate_of_the_fastest_reaction_per_site_per_second": {"r²SCAN+rVV10": [4.2, 4.1, 4.1], "rev-vdW-DF2": [4.2, 4.1, 4.1], "optB88-vdW": [4.2, 4.1, 4.1], "spread": [0.0, 0.0, 0.0]}, "other_reactions": [{"equation": "Ru(EtCp)₂ → Ru(EtCp)* + EtCp*", "no_result": "DFT followed it, but its top, its product or its rate was unsound, so its values are left out. As calculated it wasn't clearly faster than those that are given, though it might be."}], "notes_on_the_results": {"doubts": ["The bound molecule comes within 2.3 Å of its periodic image, so its energy includes that contact.", "The bound molecule has a bond far longer than in the gas (Ru–C, by 114%), so it's only loosely called whole. Its binding, and the barriers that count from it, are those of a molecule that has already opened or partly come apart."]}}, "Si₃N₄": {"cell": "1.16 nm², 105 atoms before the gas, 1×1 k-points and 510 eV", "doubts": ["Some of these results are doubtful; see the notes after them."], "whole_molecule": {"held_by": "no bond or hydrogen bond, going by distances", "shortest_distances_Å": {"its H to the face's Si": 2.65}, "bader_charge_of_the_bound_molecule_e": -0.01, "binding_energy_eV": {"r²SCAN+rVV10": -0.91, "rev-vdW-DF2": -0.8, "optB88-vdW": -1.08, "HSE06-D3(BJ)": -1.05, "ωB97M-V": -1.04, "spread": "0.28 eV (31%)"}, "vibrations": "calculated", "desorption": {"log10_prefactor_per_second_at_250_C": 17.6, "log10_rate_constant_per_second": {"r²SCAN+rVV10": [8.0, 9.8, 11.0], "rev-vdW-DF2": [9.3, 10.9, 12.0], "optB88-vdW": [6.0, 8.2, 9.7], "HSE06-D3(BJ)": [6.3, 8.5, 9.9], "ωB97M-V": [6.5, 8.6, 10.0], "spread": [3.3, 2.7, 2.3]}}}, "fastest_reaction_by_r²SCAN+rVV10_at_250_C": {"equation": "N–H* + Ru(EtCp)₂ → N–Ru(EtCp)* + EtCpH", "doubts": ["Some of these results are doubtful; see the notes after them."], "sort": "exchange of its EtCp with the face's N–H", "lengths_at_its_top_Å": {"N–H, parting": 1.43, "H–C, forming": 1.29, "Ru–N, forming": 2.11}, "barrier_eV": {"r²SCAN+rVV10": 2.53, "rev-vdW-DF2": 2.42, "optB88-vdW": 2.37, "HSE06-D3(BJ)": 2.73, "ωB97M-V": 3.03, "spread": "0.66 eV (26%)"}, "reaction_energy_with_the_by_product_in_the_gas_eV": {"r²SCAN+rVV10": 1.74, "rev-vdW-DF2": 1.67, "optB88-vdW": 1.47, "HSE06-D3(BJ)": 1.69, "ωB97M-V": 1.82, "spread": "0.35 eV (20%)"}, "desorption_barrier_of_the_by_product_eV": {"r²SCAN+rVV10": 0.66, "rev-vdW-DF2": 0.56, "optB88-vdW": 0.74, "HSE06-D3(BJ)": 0.54, "ωB97M-V": 0.48, "spread": "0.26 eV (39%)"}, "vibrations": "calculated", "log10_prefactor_per_second_at_250_C": 12.3, "notes_on_the_results": {"doubts": ["A stretch of its way has no located saddle, and a higher one may lie there.", "A path with a saddle 0.18 eV lower was passed over, for its poorer product or its other stages."]}}, "log10_rate_of_the_fastest_reaction_per_site_per_second": {"r²SCAN+rVV10": [-20.0, -16.4, -14.0], "rev-vdW-DF2": [-20.1, -16.5, -14.1], "optB88-vdW": [-16.2, -13.4, -11.4], "HSE06-D3(BJ)": [-20.8, -17.1, -14.5], "ωB97M-V": [-24.4, -20.1, -17.0], "spread": [8.2, 6.7, 5.6]}, "notes_on_the_results": {"doubts": ["The bound molecule comes within 2.7 Å of its periodic image, so its energy includes that contact."]}}}, "inhibitor_on_the_clean_surfaces": {"Ru(0001)": {"cell": "1.01 nm², 64 atoms before the gas, 3×3 k-points and 570 eV", "whole_molecule": {"held_by": "5 bonds between its C and the face's Ru and 1 bond between its N and the face's Ru", "shortest_distances_Å": {"its C to the face's Ru": 2.09, "its N to the face's Ru": 2.22}, "its_most_stretched_bond": "C–C, by 5%", "bader_charge_of_the_bound_molecule_e": -0.41, "binding_energy_eV": {"r²SCAN+rVV10": -3.35, "rev-vdW-DF2": -2.9, "optB88-vdW": -2.62, "spread": "0.73 eV (22%)"}, "vibrations": "calculated", "desorption": {"log10_prefactor_per_second_at_250_C": 19.1, "log10_rate_constant_per_second": {"r²SCAN+rVV10": [-20.7, -13.1, -7.9], "rev-vdW-DF2": [-15.3, -8.7, -4.3], "optB88-vdW": [-12.1, -6.1, -2.1], "spread": [8.6, 7.0, 5.8]}}}, "fastest_reaction_by_r²SCAN+rVV10_at_250_C": {"equation": "FC₆H₄NH₂ → C₆H₅FN* + H*, by C–H scission", "doubts": ["Some of these results are doubtful; see the notes after them."], "sort": "scission of one of its C–H bonds", "lengths_at_its_top_Å": {"C–H, parting": 1.66}, "bader_charge_of_the_gas's_atoms_at_its_end_e": -0.89, "barrier_eV": {"r²SCAN+rVV10": 0.91, "rev-vdW-DF2": 0.88, "optB88-vdW": 0.94, "spread": "0.06 eV (7%)"}, "top_eV": {"r²SCAN+rVV10": -2.44, "rev-vdW-DF2": -2.02, "optB88-vdW": -1.68, "spread": "0.76 eV (31%)"}, "vibrations": "calculated", "log10_prefactor_per_second_at_250_C": 13.2, "notes_on_the_results": {"doubts": ["By r²SCAN+rVV10 at 250 °C its H could return within a second, so its rate holds only if that H is carried off."]}}, "log10_rate_of_the_fastest_reaction_per_site_per_second": {"r²SCAN+rVV10": [3.9, 5.2, 5.3], "rev-vdW-DF2": [4.2, 5.2, 5.3], "optB88-vdW": [3.6, 5.1, 5.3], "spread": [0.6, 0.1, 0.0]}, "other_reactions": [{"equation": "FC₆H₄NH₂ → C₆H₅FN* + H*, by N–H scission", "doubts": ["Some of these results are doubtful; see the notes after them."], "r²SCAN+rVV10": {"top_eV": -2.35}, "notes_on_the_results": {"doubts": ["Its reaction energy is that of a lower form of the product, to which no way was calculated."]}}]}, "Si₃N₄": {"cell": "1.16 nm², 105 atoms before the gas, 1×1 k-points and 570 eV", "whole_molecule": {"held_by": "2 hydrogen bonds between its H and the face's N", "shortest_distances_Å": {"its H to the face's N": 2.08}, "bader_charge_of_the_bound_molecule_e": -0.03, "binding_energy_eV": {"r²SCAN+rVV10": -0.89, "rev-vdW-DF2": -0.84, "optB88-vdW": -1.01, "HSE06-D3(BJ)": -0.99, "ωB97M-V": -0.91, "spread": "0.17 eV (19%)"}, "vibrations": "calculated", "desorption": {"log10_prefactor_per_second_at_250_C": 17.6, "log10_rate_constant_per_second": {"r²SCAN+rVV10": [8.2, 10.0, 11.2], "rev-vdW-DF2": [8.9, 10.5, 11.7], "optB88-vdW": [6.8, 8.9, 10.3], "HSE06-D3(BJ)": [7.0, 9.1, 10.4], "ωB97M-V": [8.0, 9.9, 11.1], "spread": [2.1, 1.6, 1.4]}}}, "fastest_reaction_by_r²SCAN+rVV10_at_250_C": {"equation": "FC₆H₄NH₂ → C₆H₅FN* + H*, by N–H scission, opening one of the face's Si–N bonds", "doubts": ["Some of these results are doubtful; see the notes after them."], "sort": "scission of its N–H bond", "lengths_at_its_top_Å": {"N–H, parting": 1.36, "N–Si, parting": 1.89, "H–N, forming": 1.26, "N–Si, forming": 2.04}, "bader_charge_of_the_gas's_atoms_at_its_end_e": -0.46, "barrier_eV": {"r²SCAN+rVV10": 1.56, "rev-vdW-DF2": 1.53, "optB88-vdW": 1.59, "HSE06-D3(BJ)": 1.58, "ωB97M-V": 1.68, "spread": "0.15 eV (10%)"}, "top_eV": {"r²SCAN+rVV10": 0.67, "rev-vdW-DF2": 0.69, "optB88-vdW": 0.59, "HSE06-D3(BJ)": 0.59, "ωB97M-V": 0.77, "spread": "0.18 eV (27%)"}, "vibrations": "calculated", "log10_prefactor_per_second_at_250_C": 12.1, "notes_on_the_results": {"doubts": ["Another proposed path, which might be lower, came to nothing in DFT."]}}, "log10_rate_of_the_fastest_reaction_per_site_per_second": {"r²SCAN+rVV10": [-8.0, -6.9, -7.7], "rev-vdW-DF2": [-8.3, -7.7, -7.8], "optB88-vdW": [-7.1, -6.2, -6.8], "HSE06-D3(BJ)": [-7.1, -6.1, -7.0], "ωB97M-V": [-9.2, -7.6, -7.6], "spread": [2.1, 1.6, 1.0]}, "other_reactions": [{"equation": "NH₂* + FC₆H₄NH₂ → C₆H₅FN* + NH₃", "r²SCAN+rVV10": {"top_eV": 0.93, "reaction_energy_with_the_by_product_in_the_gas_eV": -0.26}}]}}, "inhibitor_layers": {"Ru(0001)": {"form": "a layer of C₆H₅NF from FC₆H₄NH₂, held by C–Ru and N–Ru bonds (FC₆H₄NH₂ → C₆H₅NF* + ½ H₂)", "molecules_in_the_cell": 4, "molecules_per_nm2": 2.5, "height_Å": 3.8, "bonds_to_the_face": {"N–Ru": {"for_each_molecule": 1.2, "mean_Å": 2.14}, "C–Ru": {"for_each_molecule": 4.2, "mean_Å": 2.29}}, "share_of_the_face_hidden_from_above": 0.88, "widest_opening_from_above_Å": 2.0, "widest_opening_with_one_missing_Å": 4.0, "energy_of_adding_the_first_eV": {"r²SCAN+rVV10": -2.64, "rev-vdW-DF2": -2.26, "optB88-vdW": -2.05, "spread": "0.59 eV (22%)"}}, "Si₃N₄": {"no_layer": "No layer was built, since by r²SCAN+rVV10 the whole molecule leaves within a second even at 100 °C, and no reaction that was found would leave a lasting product within an hour at 1 kPa and up to 400 °C."}}, "precursor_on_a_full_layer": {"Ru(0001)": {"cell": "1.57 nm², with 152 atoms in the slab and its layer, 2×2 k-points and a cutoff of 570 eV", "not_searched": ["The clean face's reaction Ru(EtCp)₂ → Ru(EtCp)* + EtCp* wasn't searched here."], "whole_molecule": {"held_by": "no bond or hydrogen bond, going by distances", "shortest_distances_Å": {"its H to an inhibitor's F": 2.36}, "height_of_its_Ru_above_the_undisturbed_layer's_highest_heavy_atom_Å": 0.3, "bader_charge_of_the_bound_molecule_e": 0.02, "binding_energy_eV": {"r²SCAN+rVV10": -0.89, "rev-vdW-DF2": -0.75, "optB88-vdW": -1.01, "spread": "0.26 eV (29%)"}, "vibrations": "estimated", "desorption": {"log10_prefactor_per_second_at_250_C": 18.2, "log10_rate_constant_per_second": {"r²SCAN+rVV10": [9.0, 10.8, 12.0], "rev-vdW-DF2": [10.6, 12.1, 13.1], "optB88-vdW": [7.6, 9.6, 11.0], "spread": [3.0, 2.5, 2.1]}}}, "fastest_reaction_by_r²SCAN+rVV10_at_250_C": {"equation": "Ru(EtCp)₂ → C₁₄H₁₇Ru* + H*, by C–H scission", "doubts": ["Some of these results are doubtful; see the notes after them."], "sort": "scission of one of its C–H bonds", "lengths_at_its_top_Å": {"C–H, parting": 1.61}, "barrier_eV": {"r²SCAN+rVV10": 1.37, "rev-vdW-DF2": 1.44, "optB88-vdW": 1.48, "spread": "0.11 eV (8%)"}, "top_eV": {"r²SCAN+rVV10": 0.48, "rev-vdW-DF2": 0.69, "optB88-vdW": 0.47, "spread": "0.22 eV (46%)"}, "reaction_energy_eV": {"r²SCAN+rVV10": -0.46, "rev-vdW-DF2": -0.14, "optB88-vdW": -0.28, "spread": "0.32 eV (70%)"}, "vibrations": "estimated", "log10_prefactor_per_second_at_250_C": 12.6, "notes_on_the_results": {"doubts": ["By r²SCAN+rVV10 at 250 °C its H could return within a second, so its rate holds only if that H is carried off."]}}, "log10_rate_of_the_fastest_reaction_per_site_per_second": {"r²SCAN+rVV10": [-6.1, -5.3, -4.7], "rev-vdW-DF2": [-8.5, -7.2, -6.3], "optB88-vdW": [-5.9, -5.1, -4.6], "spread": [2.6, 2.1, 1.7]}, "other_reactions": [{"equation": "[C₆H₄FN]H* + Ru(EtCp)₂ → [C₆H₄FN]Ru(EtCp)* + EtCpH, where the inhibitor's group is in square brackets", "r²SCAN+rVV10": {"top_eV": 2.03, "reaction_energy_with_the_by_product_in_the_gas_eV": 0.67}}]}}, "precursor_on_a_layer_with_one_molecule_missing": {"Ru(0001)": {"cell": "1.57 nm², with 139 atoms in the slab and its layer, 2×2 k-points and a cutoff of 570 eV", "not_searched": ["The clean face's reaction Ru(EtCp)₂ → Ru(EtCp)* + EtCp* wasn't searched here."], "whole_molecule": {"held_by": "no bond or hydrogen bond, going by distances", "shortest_distances_Å": {"its H to the face's Ru": 2.86}, "height_of_its_Ru_above_the_undisturbed_layer's_highest_heavy_atom_Å": 2.9, "bader_charge_of_the_bound_molecule_e": 0.0, "binding_energy_eV": {"r²SCAN+rVV10": -1.09, "rev-vdW-DF2": -0.87, "optB88-vdW": -1.18, "spread": "0.31 eV (28%)"}, "vibrations": "estimated", "desorption": {"log10_prefactor_per_second_at_250_C": 18.2, "log10_rate_constant_per_second": {"r²SCAN+rVV10": [6.6, 8.8, 10.3], "rev-vdW-DF2": [9.2, 11.0, 12.1], "optB88-vdW": [5.6, 8.0, 9.6], "spread": [3.6, 3.0, 2.5]}}}, "fastest_reaction_by_r²SCAN+rVV10_at_250_C": {"equation": "Ru(EtCp)₂ → C₁₄H₁₇Ru* + H*, by C–H scission", "doubts": ["Some of these results are doubtful; see the notes after them."], "sort": "scission of one of its C–H bonds", "lengths_at_its_top_Å": {"C–H, parting": 1.53}, "barrier_eV": {"r²SCAN+rVV10": 0.65, "rev-vdW-DF2": 0.75, "optB88-vdW": 0.88, "spread": "0.23 eV (35%)"}, "top_eV": {"r²SCAN+rVV10": -0.45, "rev-vdW-DF2": -0.12, "optB88-vdW": -0.29, "spread": "0.33 eV (73%)"}, "reaction_energy_eV": {"r²SCAN+rVV10": -1.17, "rev-vdW-DF2": -0.77, "optB88-vdW": -0.94, "spread": "0.40 eV (34%)"}, "vibrations": "estimated", "log10_prefactor_per_second_at_250_C": 12.6, "notes_on_the_results": {"doubts": ["By r²SCAN+rVV10 at 250 °C its H could return within a second, so its rate holds only if that H is carried off."]}}, "log10_rate_of_the_fastest_reaction_per_site_per_second": {"r²SCAN+rVV10": [4.1, 3.5, 2.8], "rev-vdW-DF2": [1.1, 0.5, 0.2], "optB88-vdW": [3.1, 2.2, 1.5], "spread": [3.0, 3.0, 2.6]}, "other_reactions": [{"equation": "[C₆H₄FN]H* + Ru(EtCp)₂ → [C₆H₄FN]Ru(EtCp)* + EtCpH, where the inhibitor's group is in square brackets", "r²SCAN+rVV10": {"top_eV": 1.92}}]}}, "comparison": {"about": "These are calculated steps on ideal slabs, and no forecast of whether or where a film grows, even where the methods agree. A rule that we built on such steps called 22 of 50 published cases of selective deposition rightly (44%), where always saying “no selectivity” gets 25. What follows comes from the same states as the rates above. The precursor's uptake is how often an empty site gains it for at least a second. Where the bound molecule stays that long, every collision is assumed to count, less any that a calculated saddle before that state turns back. Otherwise it's the collisions times the chance of its likeliest reaction that leaves its central atom there. It has a range where a product can fall back or carry that atom off, or where the whole molecule, if it ignored its neighbours, would fill most sites but leaves within a second, as the further step that uses that state up takes a second or no time. Where r²SCAN+rVV10 has a by-product leave within that second, its calculated exit is the further step, and gives no range. By our own criterion the inhibitor stays where a lone molecule takes the layer's form within 100 s at 100 Pa, and then can't return to the gas within a second. A form that loses an H to a metal, or an acidic one to a bare metallic nitride's N or a metal's adsorbed O (whose hop to the metal is assumed), stays instead unless it's over 0.2 eV uphill in free energy, with that H adsorbed or gone as H₂ at 0.1 Pa, and always where we lack the H's energy. The layer is then taken to be complete, unless heat removes one of its molecules, or takes one over the top of a scission on a metal (other than a β hydrogen's), within a second, which may only thin it, and the precursor then has no rate. Nor has it where a form that wouldn't last crosses such a top, or loses one of two fragments other than H, sooner than it returns to the gas. Otherwise, where no form stays the surface is taken to be clean, though a few molecules may still break there, and where only another form does, whose layer wasn't calculated, the precursor has no rate. A layer is full by our own cut-off on what a further molecule gains, and a missing molecule's site is as it was before the inhibitor came. Further bonds, cross-links and reactions of a molecule's leftover ligands are left out, and only a few sorts of loss were searched. A form that has given off a by-product is assumed not to return, though on a hydroxylated oxide it might, by taking a neighbouring OH's proton.", "the_inhibitor's_fate": {"Ru(0001)": {"note": "These leave out its decomposition, which has no calculated rate.", "r²SCAN+rVV10": ["stays unless it decomposes", "stays unless it decomposes", "stays unless it decomposes"], "rev-vdW-DF2": ["stays unless it decomposes", "stays unless it decomposes", "stays unless it decomposes"], "optB88-vdW": ["stays unless it decomposes", "stays unless it decomposes", "stays unless it decomposes"]}, "Si₃N₄": {"r²SCAN+rVV10": ["reacts too slowly to stay", "reacts too slowly to stay", "reacts too slowly to stay"], "rev-vdW-DF2": ["reacts too slowly to stay", "reacts too slowly to stay", "reacts too slowly to stay"], "optB88-vdW": ["reacts too slowly to stay", "reacts too slowly to stay", "reacts too slowly to stay"], "HSE06-D3(BJ)": ["reacts too slowly to stay", "reacts too slowly to stay", "reacts too slowly to stay"], "ωB97M-V": ["reacts too slowly to stay", "reacts too slowly to stay", "reacts too slowly to stay"]}}, "log10_of_the_precursor's_uptake_on_Ru(0001)_over_that_on_Si₃N₄": {"without the inhibitor": {"r²SCAN+rVV10": [24.2, 20.6, 18.1], "rev-vdW-DF2": [24.3, 20.7, 18.2], "optB88-vdW": [20.4, 17.5, 15.5], "spread": [3.9, 3.2, 2.7]}}, "at_250_C": {"the inhibitor": "By r²SCAN+rVV10, on Ru(0001) the inhibitor stays unless it decomposes, and on Si₃N₄ it reacts too slowly to stay. On Ru(0001) no rate is given for the layer's loss by heat or H₂. The film's own surface is like Ru(0001), so in this model further doses of the inhibitor would fare on the film as they do there.", "without the inhibitor": "By r²SCAN+rVV10, on Ru(0001) the precursor binds by 3.2 eV and stays, and is assumed to be taken up at every collision, which is an upper limit, as any barrier on its way in is left out. On Ru(0001) its bound state already has a bond far longer than in the gas, and so is partly reacted. On Si₃N₄ the precursor is taken up by reacting (N–H* + Ru(EtCp)₂ → N–Ru(EtCp)* + EtCpH), at under 10^-10 s⁻¹. On Si₃N₄ part of that reaction's way has no calculated top, so the rate may be too high. On Si₃N₄ that reaction may have an easier way than the one that is given, so the rate may be too low. Its calculated uptake is at least tenfold faster on Ru(0001) by all 3 methods."}}, "run_times": {"about": "Measured hours of all the calculations that this pair draws on, most of which other records share. A card is a GPU.", "programs": ["dft", "dft", "PET-MAD-S 1.6.0", "dft-python", "simple-dftd3 1.7"], "r²SCAN+rVV10": {"core_hours": 1769.99, "card_hours": 0.31}, "rev-vdW-DF2": {"core_hours": 211.05}, "optB88-vdW": {"core_hours": 245.01}, "HSE06-D3(BJ)": {"core_hours": 11.08, "card_hours": 0.04}, "ωB97M-V": {"core_hours": 56.66, "card_hours": 0.06}, "searches, and other runs": {"core_hours": 433.67, "card_hours": 0.22}}}